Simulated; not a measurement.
{"formula": "Ca2CuGe3", "space_group": "Fmmm", "property": "Bader charges", "method": {"name": "r²SCAN, with Bader's analysis of the density", "program": "our DFT code", "known_error": "In our tests on over 100 crystals, our DFT code's and VASP's mean charges of an element differed by 0.01 e in the median, and by about 0.3 e at most, in perchlorates, where our DFT code's match a calculation with all the electrons."}, "notes": ["Sites are numbered by element in the order of the structure's list, and are given only where an element's atoms differ by 0.05 e or more.", "A Bader charge is not an oxidation state: in a salt it's usually smaller, and in an alloy it also counts how the atoms share the space.", "Our own script averages the atoms' charges, and gives any maximum of the density on a bond between two like atoms of a non-metal or metalloid to those atoms.", "Electrons between the atoms, as in an electride, count as an atom's unless the density has a maximum there."], "values": {"mean_charges_e": {"Ca": 1.41, "Cu": -0.41, "Ge": -0.81}, "charges_of_unlike_sites_e": {"Ge1": -0.84, "Ge2": -0.79}, "mean_basin_volumes_Å3": {"Ca": 14.5, "Cu": 19.7, "Ge": 26.7}}, "structure": {"cell": {"a": 8.259, "b": 8.705, "c": 14.318}, "sites": [["Ca", "8f", 0.25, 0.25, 0.25], ["Ca", "8h", 0, 0.2443, 0], ["Cu", "8i", 0, 0, 0.3332], ["Ge", "8i", 0, 0, 0.1706], ["Ge", "16n", 0.2428, 0, 0.415]], "relaxed_in": "r²SCAN", "starting_structure": "a calculated one from the Open Quantum Materials Database"}, "ground_state": {"method": "r²SCAN", "program": "our DFT code", "energy_above_hull_meV_per_atom": 0, "magnetic_order": "none"}, "run_times": {"this_property": ["Our DFT code, r²SCAN single point with Bader charges (12 atoms, 360 k-points): 12 s on 16 vCPUs (AMD EPYC)."]}}